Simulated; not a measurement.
{"formula": "Tl2PbMnCl6", "space_group": "P-1", "property": "magnetic ground state among collinear orders", "method": {"name": "r²SCAN+U+rVV10 (U = 1.7 eV on Mn)", "program": "dft", "known_error": "On oxides and halides with a U in our tests, it told rightly whether a magnet has a net moment or is an antiferromagnet in 158 of 184, missed measured ordered moments by 0.3 μB on average, and gave an order to 10 of 11 that really have none. Its competing phases and elements may have used any of our builds. Put on one zero, their energies agreed within 0.13 meV per atom in nine of ten, but about one magnetic run in fifty ended in another state."}, "notes": ["The moments are spins alone, and a site's is that within a sphere whose radius is about 0.4 of its atom's shortest bond.", "The values with spin–orbit coupling rest on a further run, with no atom moved and the spins started along c. All the others leave it out.", "In our tests on five chlorides and bromides, the gap in r²SCAN with a U was up to 1.5 eV too narrow.", "With spin–orbit coupling a gap in r²SCAN+U+rVV10 is usually too narrow, so it needn't be nearer the real one than the gap without."], "caution": "Some of these results are doubtful; see the notes after them.", "values": {"magnetic_order": "antiferromagnetic", "kind_of_order_is_decided_in_this_method": true, "net_moment_μB_per_formula_unit": 0.0, "site_moments_μB": {"Mn": [4.46, -4.46]}, "with_spin_orbit": {"sizes_of_spin_moments_μB": {"Mn": 4.46}}, "without_it_on_the_same_k_points": {"sizes_of_spin_moments_μB": {"Mn": 4.46}}, "list_of_orders": [{"order": "the ground state's order (spins opposed in none of the Mn–Mn pairs at 7.24 Å, none at 7.29 Å and half at 7.33 Å)", "energy_meV_per_magnetic_atom": -2.7}, {"order": "spins opposed in all of the Mn–Mn pairs at 7.24 Å, all at 7.29 Å and none at 7.33 Å", "energy_meV_per_magnetic_atom": -2.6}, {"order": "spins opposed in none of the Mn–Mn pairs at 7.24 Å, all at 7.29 Å and half at 7.33 Å", "energy_meV_per_magnetic_atom": -2.6}, {"order": "spins opposed in all of the Mn–Mn pairs at 7.24 Å, none at 7.29 Å and all at 7.33 Å", "energy_meV_per_magnetic_atom": -2.5}, {"order": "parallel spins", "energy_meV_per_magnetic_atom": 0}]}, "structure": {"cell": {"a": 7.241, "b": 7.288, "c": 7.321, "alpha": 90.54, "beta": 117.69, "gamma": 119.36}, "sites": [["Tl", "2i", 0.4984, 0.26, 0.7284], ["Pb", "1a", 0, 0, 0], ["Mn", "1g", 0, 0.5, 0.5], ["Cl", "2i", 0.0206, 0.8099, 0.3416], ["Cl", "2i", 0.0545, 0.6936, 0.8244], ["Cl", "2i", 0.4731, 0.6911, 0.6965]], "relaxed_in": "r²SCAN+U+rVV10 (U = 1.7 eV on Mn)", "starting_structure": "a calculated one from the Alexandria database"}, "ground_state": {"method": "r²SCAN+U+rVV10", "program": "dft", "energy_above_hull_meV_per_atom": 42}, "notes_on_the_results": {"notes": ["By their coarse meshes of k-points, the list's energies can be several meV off.", "Spins are parallel out to 7.29 Å, and opposed in half of the Mn–Mn pairs at 7.33 Å and in all at 7.53 Å. The spins form alternating (001) layers, 6.2 Å apart. With its spins parallel, the net moment is 5.00 μB per formula unit, which counts the spin outside the spheres too.", "This is the lowest state found from eight collinear starts. The list's distances and energies, per Mn, are from rougher runs with fewer k-points, on the structure relaxed from parallel spins. With the full k-points, and relaxed only where that promised a gain, this state lies 2.7 meV per Mn below parallel spins. Relaxing this order promised next to no gain, so its structure is the one to which the parallel start relaxed. The list leaves out further states, from −0.5 up."]}}